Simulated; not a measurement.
{"formula": "Ba2CuSbO6", "space_group": "I4/mmm", "property": "band gap", "method": {"name": "HSE06, without phonons or spin–orbit coupling, but for the values that name the coupling", "program": "dft", "known_error": "In our one test on a compound with trivalent Cu, Ag or Au, the mixed-valent AgO, HSE06's gap was a few tenths of an eV narrower than the measured one, though it often overstates other metals' gaps between d levels."}, "notes": ["If this gap lies between the filled and the empty d levels of Cu, HSE06 may overstate it, since in pyrite it sets such levels over 1 eV farther apart than GW does (Zhang and Jiang, 2021, Front. Chem. 9, 747972).", "HSE06's band edges were sought on its k-mesh, at points where the ground state's bands lie at or near their edges, and where its own levels pointed to a narrower gap. So a place that symmetry doesn't fix is usually taken from those bands, and is only rough.", "The change that spin–orbit coupling makes to the gap is from HSE06 made self-consistent with it.", "Coordinates of k are in the reciprocal axes of the conventional cell."], "caution": "The crystal's structure or ground state is in some doubt; see the notes after the results.", "values": {"band_gap_eV": 0.94, "gap_type": "indirect", "valence_top_at": "Γ", "conduction_bottom_at": "near k = (0.5, 0.5, 0.5)", "least_direct_gap_eV": 1.67, "least_direct_gap_at": "near k = (0.5, 0.49, 0.47)", "band_gap_with_spin_orbit_eV": 0.94, "least_direct_gap_with_spin_orbit_eV": 1.68}, "structure": {"cell": {"a": 5.537, "c": 8.876}, "sites": [["Ba", "4d", 0, 0.5, 0.25], ["Cu", "2a", 0, 0, 0], ["Sb", "2b", 0, 0, 0.5], ["O", "4e", 0, 0, 0.2834], ["O", "8h", 0.2403, 0.2403, 0]], "relaxed_in": "r²SCAN", "starting_structure": "a calculated one from the Alexandria database"}, "ground_state": {"method": "r²SCAN", "program": "dft", "energy_above_hull_meV_per_atom": 51, "band_gap_eV": 0.0, "band_gap_with_spin_orbit_eV": 0.0, "magnetic_order": "none"}, "notes_on_the_results": {"notes": ["The structure was relaxed as a metal's, since r²SCAN leaves it no gap.", "In hindsight, the test on AgO probably shows no error of HSE06's.", "The remaining notes are on the crystal's structure and ground state.", "The crystal's relaxation began in space group C2/m with 10 atoms in the primitive cell, and ended within 0.03 Å of the higher symmetry of space group I4/mmm.", "The ground state's bands, in r²SCAN, touch or overlap only slightly, and that functional can close a real gap."]}, "run_times": {"this_property": ["HSE06 single point with band energies (10 atoms, 5×5×5 k-mesh, bands at 11 k-points): 22 s on 16 vCPUs (AMD EPYC).", "HSE06 single point (10 atoms, 5×5×5 k-mesh): 15 s on 16 vCPUs (AMD EPYC).", "HSE06+SOC single point with band energies (10 atoms, 5×5×5 k-mesh, bands at 2 k-points): 2.1 min on 16 vCPUs (AMD EPYC).", "Together these used 44 vCPU-minutes."]}}